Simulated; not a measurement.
{"material": "amorphous SiO₂/largely crystalline HfO₂ with an oxide layer of Pm", "family": "dipole layers between amorphous silica and largely crystalline hafnia", "design": {"dopant": "Pm", "codopant": null, "share": 50}, "added_cations_1e14_per_cm2": {"Pm": 7.26}, "method": "Learned potentials made this structure. NEP89 quenched the two films, and PET-MAD relaxed them, and then, with every mass set to 25 u, melted the middle of the stack at 5000 K, held it at 3200 K for 4.5 ps, cooled it to 1400 K in 9 ps and then to 100 K, and relaxed it. r²SCAN in our DFT code at 500 eV (PAW, Γ point, dipole correction) then relaxed it for up to 12 steps, towards 0.12 eV/Å. Atoms tagged 0 stayed where the potentials put them, and those tagged 2 moved as one body. The undoped stacks' and crystalline oxides' values were calculated beforehand in our DFT code, with the same PAW files. A threshold shift is the vacuum step of a blank, which is the same stack with a layer of HfO₂, less this stack's. The learned potential is poor for open 4f shells, so it melted La in place of Pm, and only the DFT relaxation tells the two apart. There Pm is trivalent, with its 4f electrons held in the core, so their levels are left out of the gap.", "check_against_measurements": "This method missed its check: for six elements, differences between mean shifts were 0.32 V off, where 0.25 was allowed and predicting no change gives 0.44. That supports a large change's direction, and not its size. The other quantities are unchecked. No measured shift was compared for Pm.", "limits": "There is no silicon channel, gate metal or fixed charge, and the layer was put at the interface by hand. The potentials have no explicit long-range electrostatics. PET-MAD's energies favour large dipoles more than r²SCAN's do, so it probably exaggerates differences between layers. The slab's free faces can set its gap. The melt's height is fixed by an assumed volume for each oxide, which the added thickness mostly repeats.", "note": "This is one small glass. Its step scatters from glass to glass by 0.6 to 1.2 V, depending on the layer, so only the mean of many is a prediction. A state's shares are as our DFT code divides it among the atoms, and another division would give other shares.", "caution": "Some of these results are doubtful; see the notes after them.", "zero_of_the_shifts": "The blank only adds HfO₂ to HfO₂, which should shift nothing, yet its vacuum step lies 0.26 ± 0.05 V from that of the stack with no layer, for an unknown cause. So the zero of these shifts is unsure by about that much, and those from the blank were mostly more negative than the measured ones.", "threshold_shift_of_all_cells_V": {"mean": -0.532, "standard_error": 0.08, "cells": 127, "mean_from_the_stack_with_no_layer": -0.267}, "r2SCAN": {"vacuum_step_hafnia_less_silica_eV": -1.31, "slab_gap_eV": 3.95, "highest_filled_state_shares": {"O": 0.95, "Si": 0.02, "Hf": 0.01, "Pm": 0.02}, "lowest_empty_state_shares": {"O": 0.39, "Si": 0.0, "Hf": 0.61, "Pm": 0.0}, "threshold_shift_V": 0.763, "largest_force_left_eV_per_angstrom": 0.54, "dopants": {"Pm": {"effective_coordination_number": 5.5, "oxygen_bond_angstrom": 2.369, "share_of_its_oxygens_on_Si": 0.47, "share_of_its_oxygens_on_Hf": 0.64}}, "Si_O_Si_bridges": 41, "oxygens_on_one_Si": 14, "O_O_bonds": 0}, "structure_from_the_learned_potentials": {"cell_angstrom": [10.5, 10.5, 29.0], "elements": "O O Si Si O O O O O Si O O O Si Si Si O O Si O Si O O Si O Si O Si O O O O O O O Si Si O Si O Si Si Si O O O Si Si O Si O O O O Si O O Si O O O O O O Si O O O O O Si O Hf O O O O Hf Hf Hf O O O O O Hf O Hf O Hf O O O O Hf Hf O O Hf O O O Hf Hf Hf O O O O Hf O O Hf O O Hf Hf O O O O O O O O Hf O Hf O O O O Hf O O O Hf Hf O Hf O O Hf O Pm O Pm O O Pm Pm O Pm Pm O Pm O O O Pm O O O O", "tags": "01011100010100111110101100111011011000000010000101000001101110110101001122121222111121212111222212121112122211222112112212211112111212212221121211111111111111111111", "positions_angstrom": [[4.548, 9.423, 6.101], [9.769, 3.753, 9.125], [1.286, 8.733, 8.71], [0.344, 3.804, 10.359], [7.105, 0.148, 12.07], [2.7, 1.016, 10.278], [8.358, 1.677, 8.271], [8.595, 7.397, 7.565], [8.01, 4.345, 7.376], [4.451, 6.202, 10.096], [7.079, 8.586, 5.612], [10.389, 2.792, 11.516], [4.397, 6.359, 8.488], [4.321, 5.8, 6.992], [4.326, 8.807, 11.814], [5.878, 0.786, 11.215], [8.974, 8.72, 10.052], [9.67, 7.837, 12.542], [8.711, 7.585, 11.267], [0.946, 1.65, 8.253], [9.378, 7.442, 8.988], [2.76, 8.645, 8.023], [6.323, 1.31, 9.721], [4.708, 2.02, 13.738], [8.089, 6.135, 5.385], [7.242, 4.876, 6.032], [4.972, 9.998, 10.942], [2.352, 2.037, 9.082], [5.34, 0.7, 14.455], [6.336, 0.711, 5.129], [4.305, 7.658, 10.726], [2.436, 4.124, 12.773], [6.229, 2.314, 7.169], [7.889, 4.863, 12.209], [3.085, 1.797, 13.888], [0.662, 1.818, 6.643], [0.393, 9.435, 6.036], [3.767, 2.085, 8.103], [6.037, 2.273, 5.571], [2.039, 2.406, 6.067], [8.977, 3.139, 7.84], [6.831, 1.205, 8.169], [1.926, 10.422, 11.187], [0.237, 0.528, 5.736], [6.647, 10.227, 7.548], [4.456, 2.57, 5.43], [3.451, 2.866, 6.686], [9.695, 8.32, 14.145], [1.895, 8.942, 5.594], [2.111, 5.416, 11.819], [9.952, 2.892, 6.558], [6.951, 3.549, 5.06], [3.434, 4.455, 6.968], [9.718, 8.455, 5.442], [8.378, 7.651, 5.977], [5.169, 1.934, 12.121], [1.825, 3.409, 9.718], [3.227, 8.516, 6.449], [7.208, 7.475, 11.857], [0.672, 5.236, 11.076], [2.842, 9.431, 12.066], [3.613, 6.975, 6.121], [5.92, 5.89, 13.442], [5.821, 5.556, 10.663], [6.135, 9.835, 6.051], [8.897, 6.383, 10.137], [0.512, 7.299, 8.887], [8.407, 1.964, 13.78], [0.296, 9.447, 7.649], [5.799, 5.492, 6.426], [6.68, 5.888, 12.009], [1.184, 9.497, 10.094], [1.536, 0.049, 22.411], [5.371, 8.803, 21.932], [8.839, 9.277, 18.885], [0.167, 0.053, 23.883], [1.399, 7.055, 20.253], [9.373, 1.799, 23.511], [1.535, 7.049, 22.409], [9.373, 8.797, 23.513], [9.374, 6.909, 19.764], [6.27, 8.864, 18.056], [3.594, 1.308, 19.029], [10.286, 4.298, 14.451], [5.416, 7.052, 23.89], [8.041, 3.461, 18.285], [8.228, 0.049, 23.939], [5.595, 5.257, 19.788], [2.648, 1.799, 22.127], [0.089, 5.299, 19.657], [4.272, 3.806, 19.407], [6.678, 3.523, 20.315], [0.168, 7.052, 23.884], [8.227, 3.55, 23.938], [4.12, 8.798, 23.515], [6.784, 7.049, 22.416], [8.492, 2.85, 16.42], [0.12, 5.305, 21.926], [2.241, 10.483, 18.327], [7.896, 1.799, 22.127], [9.152, 9.874, 14.042], [9.349, 3.694, 19.838], [7.447, 0.114, 18.259], [1.535, 3.549, 22.41], [5.289, 8.619, 19.754], [8.227, 7.048, 23.94], [5.416, 0.051, 23.888], [7.896, 5.3, 22.126], [6.412, 1.965, 18.184], [5.26, 2.001, 19.806], [7.898, 8.798, 22.127], [5.416, 3.551, 23.89], [4.12, 5.299, 23.516], [2.861, 10.47, 16.541], [1.342, 3.54, 20.217], [4.12, 1.798, 23.516], [1.36, 3.065, 14.1], [8.759, 7.389, 15.141], [0.121, 8.804, 21.927], [5.37, 5.304, 21.932], [6.586, 7.079, 20.278], [0.167, 3.55, 23.882], [2.975, 3.55, 23.938], [4.333, 6.697, 19.146], [0.606, 1.375, 15.038], [0.029, 1.955, 19.836], [9.427, 5.185, 17.747], [6.785, 0.048, 22.416], [6.236, 0.043, 20.148], [6.743, 5.086, 18.139], [1.036, 1.698, 18.12], [2.976, 0.049, 23.938], [2.586, 7.223, 18.299], [0.12, 1.804, 21.925], [2.649, 8.8, 22.124], [3.444, 9.034, 19.152], [9.372, 5.299, 23.512], [6.784, 3.55, 22.416], [5.369, 1.804, 21.932], [9.16, 1.237, 15.398], [8.832, 1.478, 18.878], [2.974, 7.049, 23.937], [10.457, 8.628, 19.845], [2.648, 5.3, 22.125], [2.298, 10.023, 14.47], [4.784, 8.498, 13.318], [3.862, 5.66, 14.364], [0.957, 0.033, 20.22], [5.223, 3.423, 14.368], [8.007, 7.138, 17.883], [6.674, 9.504, 14.222], [2.365, 6.604, 12.874], [0.517, 5.946, 15.832], [9.259, 0.877, 11.797], [7.87, 10.462, 16.328], [7.702, 4.136, 14.286], [0.943, 0.412, 12.336], [2.876, 6.889, 16.378], [1.52, 5.45, 18.185], [2.65, 3.33, 17.851], [3.21, 5.372, 10.625], [1.06, 8.665, 18.134], [0.68, 8.218, 14.746], [2.214, 4.091, 15.59]]}, "structure_after_r2SCAN": {"cell_angstrom": [10.5, 10.5, 29.0], "elements": "O O Si Si O O O O O Si O O O Si Si Si O O Si O Si O O Si O Si O Si O O O O O O O Si Si O Si O Si Si Si O O O Si Si O Si O O O O Si O O Si O O O O O O Si O O O O O Si O Hf O O O O Hf Hf Hf O O O O O Hf O Hf O Hf O O O O Hf Hf O O Hf O O O Hf Hf Hf O O O O Hf O O Hf O O Hf Hf O O O O O O O O Hf O Hf O O O O Hf O O O Hf Hf O Hf O O Hf O Pm O Pm O O Pm Pm O Pm Pm O Pm O O O Pm O O O O", "tags": "01011100010100111110101100111011011000000010000101000001101110110101001122121222111121212111222212121112122211222112112212211112111212212221121211111111111111111111", "positions_angstrom": [[4.548, 9.423, 6.101], [9.836, 3.893, 8.965], [1.286, 8.733, 8.71], [0.281, 3.584, 10.236], [7.23, -0.189, 11.819], [2.786, 1.0, 10.226], [8.358, 1.677, 8.271], [8.595, 7.397, 7.565], [8.01, 4.345, 7.376], [4.312, 6.187, 10.107], [7.079, 8.586, 5.612], [10.176, 2.286, 10.946], [4.397, 6.359, 8.488], [4.321, 5.8, 6.992], [4.325, 8.765, 11.686], [6.013, 0.634, 11.157], [9.029, 8.52, 10.167], [9.819, 7.229, 12.482], [8.778, 7.232, 11.256], [0.946, 1.65, 8.253], [9.385, 7.352, 8.971], [2.76, 8.645, 8.023], [6.327, 1.291, 9.697], [4.996, 1.621, 13.77], [8.089, 6.135, 5.385], [7.242, 4.876, 6.032], [4.926, 9.992, 10.858], [2.373, 2.026, 9.057], [5.822, 0.395, 14.386], [6.336, 0.711, 5.129], [4.148, 7.705, 10.535], [2.586, 3.514, 12.464], [6.229, 2.314, 7.169], [7.88, 4.676, 11.945], [3.394, 1.28, 13.889], [0.662, 1.818, 6.643], [0.393, 9.435, 6.036], [3.767, 2.085, 8.103], [6.037, 2.273, 5.571], [2.039, 2.406, 6.067], [8.977, 3.139, 7.84], [6.831, 1.205, 8.169], [2.005, 10.46, 11.16], [0.237, 0.528, 5.736], [6.647, 10.227, 7.548], [4.456, 2.57, 5.43], [3.451, 2.866, 6.686], [9.788, 7.894, 14.011], [1.895, 8.942, 5.594], [2.038, 4.954, 11.902], [9.952, 2.892, 6.558], [6.951, 3.549, 5.06], [3.434, 4.455, 6.968], [9.718, 8.455, 5.442], [8.378, 7.651, 5.977], [5.44, 1.769, 12.158], [1.848, 3.401, 9.67], [3.227, 8.516, 6.449], [7.285, 7.279, 11.889], [0.548, 4.837, 11.256], [2.811, 9.325, 11.987], [3.613, 6.975, 6.121], [6.123, 5.63, 13.548], [5.628, 5.544, 10.808], [6.135, 9.835, 6.051], [8.891, 6.195, 9.997], [0.512, 7.299, 8.887], [8.686, 1.538, 13.357], [0.296, 9.447, 7.649], [5.799, 5.492, 6.426], [6.676, 5.712, 12.037], [1.12, 9.584, 10.09], [1.834, -0.429, 21.901], [5.669, 8.325, 21.422], [9.142, 8.807, 18.382], [0.466, -0.426, 23.374], [1.69, 6.573, 19.766], [9.671, 1.32, 23.002], [1.834, 6.571, 21.9], [9.671, 8.319, 23.004], [9.662, 6.453, 19.286], [6.566, 8.359, 17.573], [3.92, 0.874, 18.484], [10.528, 3.701, 14.122], [5.714, 6.574, 23.38], [8.303, 3.038, 17.8], [8.526, -0.43, 23.43], [5.901, 4.81, 19.288], [2.946, 1.321, 21.618], [0.337, 4.843, 19.146], [4.592, 3.351, 18.924], [6.996, 3.072, 19.805], [0.467, 6.573, 23.375], [8.526, 3.071, 23.429], [4.419, 8.319, 23.005], [7.083, 6.571, 21.906], [8.631, 2.49, 15.918], [0.419, 4.826, 21.417], [2.594, 10.01, 17.876], [8.194, 1.321, 21.618], [9.345, 9.44, 13.645], [9.644, 3.205, 19.333], [7.725, -0.376, 17.811], [1.834, 3.071, 21.901], [5.591, 8.132, 19.266], [8.526, 6.57, 23.431], [5.715, -0.428, 23.379], [8.195, 4.822, 21.617], [6.723, 1.496, 17.716], [5.561, 1.548, 19.297], [8.197, 8.32, 21.618], [5.715, 3.072, 23.38], [4.418, 4.82, 23.006], [3.302, 9.699, 16.154], [1.635, 3.059, 19.698], [4.419, 1.319, 23.007], [1.592, 2.43, 13.854], [8.714, 7.147, 14.988], [0.42, 8.325, 21.418], [5.668, 4.825, 21.423], [6.909, 6.604, 19.782], [0.466, 3.072, 23.373], [3.274, 3.072, 23.429], [4.616, 6.249, 18.72], [0.788, 0.814, 14.942], [0.314, 1.466, 19.314], [9.717, 4.755, 17.26], [7.084, -0.43, 21.907], [6.547, -0.433, 19.663], [7.032, 4.684, 17.638], [1.389, 1.216, 17.658], [3.274, -0.43, 23.429], [2.879, 6.765, 17.856], [0.419, 1.326, 21.416], [2.948, 8.321, 21.614], [3.726, 8.569, 18.779], [9.67, 4.82, 23.003], [7.082, 3.071, 21.906], [5.668, 1.326, 21.422], [9.314, 0.821, 15.038], [9.174, 1.013, 18.251], [3.273, 6.57, 23.428], [10.756, 8.165, 19.338], [2.946, 4.821, 21.616], [2.265, 9.572, 14.3], [4.854, 8.337, 13.115], [4.085, 4.97, 14.264], [1.257, -0.443, 19.734], [5.436, 3.059, 14.402], [8.307, 6.683, 17.434], [6.859, 9.072, 13.925], [2.169, 5.836, 13.253], [0.897, 5.392, 15.38], [9.396, 0.33, 11.499], [8.07, 10.005, 15.88], [7.934, 3.597, 13.872], [1.135, 0.568, 12.363], [3.257, 6.273, 15.984], [1.798, 4.998, 17.716], [2.872, 2.907, 17.554], [3.032, 5.455, 10.711], [1.369, 8.188, 17.659], [0.741, 7.792, 14.671], [2.451, 3.538, 15.334]]}, "notes_on_the_results": {"known_limit": "Where our DFT code holds a lanthanide's 4f shell in the core, it uses pslibrary's PAW files with an added f projector. That projector was set by agreement with VASP, so a repeat in VASP isn't wholly independent. "}, "run_times": ["melt and quench of 2 cells with the learned potential PET-MAD, 64 runs (164 atoms): 2,072 to 5,028 s each on 4 vCPUs (AMD EPYC, Intel Xeon).", "r²SCAN relaxation in our DFT code, 128 runs (164 atoms): 156 to 1,005 s each on 16 vCPUs (AMD EPYC, Intel Xeon).", "HSE06 single point in our DFT code, 4 runs (164 atoms): 430 to 716 s each on 16 vCPUs (AMD EPYC, Intel Xeon)."]}